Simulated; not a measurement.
{"formula": "CoMnSe4", "space_group": "P2/m", "property": "electric field gradients and quadrupole couplings", "method": {"name": "r²SCAN+rVV10", "program": "dft", "known_error": "In our tests on 74 crystals, none a known magnet or with a U, 83 quadrupole couplings lay typically 10% from the measured ones, but small ones can be far off, and in four salts with nearly degenerate d orbitals Fe's Mössbauer splittings were mostly 1.6 to 3 times too large."}, "notes": ["The gradients are for atoms at rest. Vzz is the tensor's principal value of largest size. A coupling is the size of eQVzz/h, for the isotope's tabulated quadrupole moment Q (Stone, IAEA, INDC(NDS)-0833, 2021). A site's number counts its element's sites in the structure's order.", "The gradients are those of the magnetic state, whose order, uneven filling of the orbitals or slight distortion can give a site a gradient or an asymmetry that the structure's symmetry forbids. Where it makes a site's atoms differ, the largest is given. An NQR line leaves out the hyperfine field of that order, which would split it.", "The remaining notes are on the crystal's structure and ground state.", "Without a U, r²SCAN+rVV10 can turn an insulating sulfide or selenide with moments into a metal, as r²SCAN did GaV₄S₈ in our tests, though most such metals had no gap in HSE06 either.", "r²SCAN+rVV10 can give a metal moments that are too large, or that the real one lacks, and can choose the wrong order."], "caution": "Some of these results are doubtful; see the notes after them.", "structure": {"cell": {"a": 5.436, "b": 3.507, "c": 6.058, "beta": 90.32}, "sites": [["Co", "1a", 0, 0, 0], ["Mn", "1f", 0, 0.5, 0.5], ["Se", "2m", 0.2491, 0, 0.3247], ["Se", "2n", 0.2383, 0.5, 0.846]], "relaxed_in": "r²SCAN+rVV10", "starting_structure": "a calculated one from the Alexandria database"}, "values": {"sites": {"Co": {"Vzz_1e21_V_per_m2": -1.24, "asymmetry": 0.9, "Vzz_axis": "along b", "isotope": "59Co", "quadrupole_coupling_size_MHz": 12.6, "highest_NQR_line_MHz": 2.46}, "Mn": {"Vzz_1e21_V_per_m2": -0.63, "asymmetry": 0.8, "isotope": "55Mn", "quadrupole_coupling_size_MHz": 4.99, "highest_NQR_line_MHz": 1.36}, "Se1": {"Vzz_1e21_V_per_m2": 1.94, "asymmetry": 0.37}, "Se2": {"Vzz_1e21_V_per_m2": 0.67, "asymmetry": 0.54}}}, "ground_state": {"method": "r²SCAN+rVV10", "program": "dft", "energy_above_hull_meV_per_atom": 45, "magnetic_order": "ferromagnetic"}, "notes_on_the_results": {"notes": ["By Löwdin's projections, Co's d orbitals hold 7.81 electrons, and dxy + dx²−y² − (dxz + dyz)/2 − dz² is −0.01, with z along the axis of Vzz. These counts move charge from anions to cations, so they compare only between sites with like neighbours, and to about 0.03 electron. A positive imbalance makes Vzz more positive, but uneven p orbitals, which aren't counted, often outweigh it.", "At Mn, Se1 and Se2, a coarser mesh of k-points may change the gradient by up to a quarter, or by 0.04 × 10²¹ V/m² where it is small.", "Where the asymmetry is near 1, Vzz's sign and axis say little."]}, "run_times": {"this_property": ["r²SCAN+rVV10 single point with electric field gradients, 2 runs (6 atoms, spin-polarised): 84 s (1,584 k-points) and 2.6 min (3,366 k-points) on 16 vCPUs (AMD EPYC).", "r²SCAN+rVV10 single point (6 atoms, 720 k-points, spin-polarised): 51 s on 16 vCPUs (AMD EPYC).", "Together these used 78 vCPU-minutes."]}}